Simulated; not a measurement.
{"formula": "Ti2Pt9Cu", "space_group": "P4/mmm", "property": "optical response and colour of a metal", "method": {"name": "r²SCAN", "program": "dft", "known_error": "In our tests on 21 metals, its reflectance near 633 nm missed the measured one by 4 percentage points in the median, but by 19 to 28 in copper, TiN and AuAl₂, and in an earlier test by 38 in VN."}, "notes": ["The spectrum is that of independent particles, without local fields or spin–orbit coupling. The free electrons' damping isn't calculated, but taken as 0.1 eV. The transitions between bands are smeared by 0.1 eV, and their lifetimes, which would smooth peaks and dips, are left out.", "A reflectance is a flat surface's at normal incidence, and the colour is that of its mirror reflection in daylight. They and ε are means over polarisations. The film is free-standing and has that mean ε, and the sunlight is AM1.5G. The sphere is far smaller than the wavelength, and a value for a range is a mean over photon energy.", "The lowest plasmon is taken as the first energy at which ε₁ rises through zero with an ε₂ under 2, or under 5 if that zero is sharp."], "structure": {"cell": {"a": 3.904, "c": 11.676}, "sites": [["Ti", "2g", 0, 0, 0.3253], ["Pt", "1c", 0.5, 0.5, 0], ["Pt", "2e", 0, 0.5, 0.5], ["Pt", "2h", 0.5, 0.5, 0.3338], ["Pt", "4i", 0, 0.5, 0.1675], ["Cu", "1a", 0, 0, 0]], "relaxed_in": "r²SCAN", "starting_structure": "a calculated one from the Alexandria database"}, "values": {"unscreened_plasma_energy_of_free_electrons_eV": 4.19, "least_unscreened_plasma_energy_over_polarisations_eV": 3.79, "polarisation_of_plasmon_and_onset": "across c", "lowest_plasmon_eV": null, "interband_onset_eV": null, "reflectance_percent": {"450 nm": 66, "550 nm": 65, "633 nm": 64, "650 nm": 64}, "permittivity_at_633_nm": {"ε1": 2.9, "ε2": 41}, "interband_ε2": {"0.5 eV": 33, "0.75 eV": 37, "1 eV": 44, "1.25 eV": 50, "1.5 eV": 43, "2 eV": 41, "3 eV": 21, "5 eV": 5.8}, "colour_CIELAB": {"L*": 84, "a*": -1, "b*": -1, "C*": 1}, "sunlight_absorbed_by_an_opaque_piece_percent": 36, "daylight_through_a_10_nm_film_percent": 10, "width_of_hyperbolic_range_eV": 0.0, "absorption_of_a_small_sphere_in_water_um2_per_um3": {"400 to 700 nm": 8.0, "700 to 1350 nm": 2.7}, "mean_interband_ε2_from_800_to_2500_nm": 42}, "ground_state": {"method": "r²SCAN", "program": "dft", "energy_above_hull_meV_per_atom": 0, "magnetic_order": "none"}, "notes_on_the_results": {"notes": ["The free electrons' plasma energy is 4.19 eV (4.4 across c and 3.8 along c). The plasmon is given for light polarised across c, where the crystal conducts best. That polarisation's ε₁ first rises through zero at 0.69 eV, but with an ε₂ of 41 that is too damped to count as a plasmon. That polarisation has no plasmon up to 24 eV.", "Up to 8 eV, the mean ε₂ of the transitions between bands has a local peak of 52 at 1.2 eV. For light polarised across c, the ε₂ of the transitions between bands is already over 1 at 0.3 eV, the lowest energy that is looked at, so no onset is given.", "At 633 nm, depending on the polarisation, it reflects 63% across c and 65% along c, a contrast of 2 points.", "The absorption of a small sphere of it in water has no strong, clear peak between 0.5 and 5 eV, but rises to 89 μm² per μm³ by 5 eV. The sphere's plasmon needs ε₁ near −3.5 and a small ε₂.", "From 0.54 eV to 0.69 eV, ε₁ is negative for one polarisation and positive for another, and that is the widest of several such stretches. But to count as hyperbolic it has to be larger in size than ε₂ in both, and no such range is 0.05 eV wide. Within that stretch it comes nearest at 0.59 eV, where ε is −15 + 45i across c and 13 + 35i along c."]}, "run_times": {"this_property": ["r²SCAN single point with independent-particle optics (12 atoms, 324 k-points, 162-point k-mesh for the optics, 214 bands, k·p interpolation between the k-points): 3.1 min on 4 vCPUs (AMD EPYC)."]}}